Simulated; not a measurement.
{"formula": "Ca3InBi2N", "space_group": "Immm", "property": "optical response and colour of a metal", "method": {"name": "r²SCAN+rVV10", "program": "dft", "known_error": "In our tests on 21 metals, its reflectance near 633 nm missed the measured one by 4 percentage points in the median, but by 19 to 28 in copper, TiN and AuAl₂, and in an earlier test by 38 in VN."}, "notes": ["The spectrum is that of independent particles, without local fields or spin–orbit coupling. The free electrons' damping isn't calculated, but taken as 0.1 eV. The transitions between bands are smeared by 0.1 eV, and their lifetimes, which would smooth peaks and dips, are left out.", "A reflectance is a flat surface's at normal incidence, and the colour is that of its mirror reflection in daylight. They and ε are means over polarisations. The film is free-standing and has that mean ε, and the sunlight is AM1.5G. The sphere is far smaller than the wavelength, and a value for a range is a mean over photon energy.", "The lowest plasmon is taken as the first energy at which ε₁ rises through zero with an ε₂ under 2, or under 5 if that zero is sharp. The strongest peak of energy loss can lie far higher. Over 8 eV ε₁ often grazes zero, so the plasmon can be many eV wide, and another zero could have counted. Its energy hasn't been tested against measurement."], "structure": {"cell": {"a": 4.662, "b": 4.759, "c": 16.047}, "sites": [["Ca", "2a", 0, 0, 0], ["Ca", "4j", 0.5, 0, 0.3469], ["In", "2c", 0.5, 0.5, 0], ["Bi", "4j", 0.5, 0, 0.1421], ["N", "2d", 0.5, 0, 0.5]], "relaxed_in": "r²SCAN+rVV10", "starting_structure": "a calculated one from the Alexandria database"}, "values": {"unscreened_plasma_energy_of_free_electrons_eV": 1.53, "least_unscreened_plasma_energy_over_polarisations_eV": 1.26, "polarisation_of_plasmon_and_onset": "along c", "lowest_plasmon_eV": 12.1, "interband_onset_eV": null, "reflectance_percent": {"450 nm": 49, "550 nm": 40, "633 nm": 35, "650 nm": 35}, "permittivity_at_633_nm": {"ε1": 13, "ε2": 6.3}, "interband_ε2": {"0.5 eV": 7.2, "0.75 eV": 8.0, "1 eV": 8.0, "1.25 eV": 9.7, "1.5 eV": 6.8, "2 eV": 6.5, "3 eV": 20, "5 eV": 7.3}, "colour_CIELAB": {"L*": 69, "a*": -1, "b*": -10, "C*": 10}, "sunlight_absorbed_by_an_opaque_piece_percent": 62, "daylight_through_a_10_nm_film_percent": 36, "width_of_hyperbolic_range_eV": 0.0, "absorption_of_a_small_sphere_in_water_um2_per_um3": {"400 to 700 nm": 7.2, "700 to 1350 nm": 4.2}, "mean_interband_ε2_from_800_to_2500_nm": 8.2}, "ground_state": {"method": "r²SCAN+rVV10", "program": "dft", "energy_above_hull_meV_per_atom": 39, "magnetic_order": "none"}, "notes_on_the_results": {"notes": ["The free electrons' plasma energy is 1.53 eV (1.6 along a, 1.3 along b and 1.7 along c). The plasmon is given for light polarised along c, where the crystal conducts best. That polarisation's ε₁ first rises through zero at 0.40 eV, but with an ε₂ of 8.3 that is too damped to count as a plasmon. The lowest zero that is sharp, or has little loss, is the plasmon at 12.10 eV.", "Up to 8 eV, the mean ε₂ of the transitions between bands has local peaks of 9.6 at 1.2 eV and 21 at 2.9 eV. For light polarised along c, the ε₂ of the transitions between bands is already over 1 at 0.3 eV, the lowest energy that is looked at, so no onset is given. A clear window, in which it stays under 1 just above the plasmon, is looked for only where the plasmon lies under 5 eV.", "At 633 nm, depending on the polarisation, it reflects 36% along a, 40% along b and 30% along c, a contrast of 10 points.", "Between 0.5 and 5 eV, a small sphere of it in water absorbs with its most prominent peak at 1.47 eV, where its cross-section for each volume is 5.3 μm² per μm³ and ε is 6.3 + 9.1i for the polarisation that absorbs most. By 5 eV that cross-section has risen further, to 71. The sphere's plasmon needs ε₁ near −3.5 and a small ε₂.", "From 2.90 eV to 3.92 eV, ε₁ is negative for one polarisation and positive for another, and that is the widest of several such stretches. But to count as hyperbolic it has to be larger in size than ε₂ in both, and no such range is 0.05 eV wide. Within that stretch it comes nearest at 3.12 eV, where ε is 5.2 + 15i along a, −3.8 + 15i along b and −1.6 + 21i along c."]}, "run_times": {"this_property": ["r²SCAN+rVV10 single point with independent-particle optics (7 atoms, 336 k-points, 84-point k-mesh for the optics, 105 bands, k·p interpolation between the k-points): 62 s on 4 vCPUs (AMD EPYC)."]}}